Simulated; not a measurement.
{"formula": "Cs2RbPaF8", "space_group": "I-4m2", "property": "electric field gradients and quadrupole couplings", "method": {"name": "r²SCAN", "program": "dft", "known_error": "In our tests on 74 crystals, 83 quadrupole couplings of various elements lay typically 10% from the measured ones, and within 25% four times in five, though small ones can be far off."}, "notes": ["The gradients are for atoms at rest. Vzz is the tensor's principal value of largest size. A coupling is the size of eQVzz/h, for the isotope's tabulated quadrupole moment Q (Stone, IAEA, INDC(NDS)-0833, 2021). A site's number counts its element's sites in the structure's order. The gradients are calculated with harder PAW data than usual, which can change the gradients at elements other than Pa by about a tenth.", "Spin–orbit coupling is left out, which can move the gradients at and beside Pa. In our tests it moved some heavy elements' by next to nothing, and Bi's in Bi₂Se₃ by over half.", "The remaining notes are on the crystal's structure and ground state.", "Few compounds of Pa have been made, so a missing competing phase is likelier than usual.", "Where empty 5f levels set the gap, that in r²SCAN can be far narrower than a hybrid functional's, and we haven't tested it against measurement.", "With spin–orbit coupling a gap in r²SCAN is usually too narrow, so it needn't be nearer the real one than the gap without."], "structure": {"cell": {"a": 6.458, "c": 12.291}, "sites": [["Cs", "2a", 0, 0, 0], ["Cs", "2c", 0, 0.5, 0.25], ["Rb", "2b", 0, 0, 0.5], ["Pa", "2d", 0, 0.5, 0.75], ["F", "16j", 0.1955, 0.2992, 0.6457]], "relaxed_in": "r²SCAN", "starting_structure": "a calculated one from the Alexandria database"}, "values": {"sites": {"Cs1": {"Vzz_1e21_V_per_m2": -3.18, "asymmetry": 0.0, "isotope": "133Cs", "quadrupole_coupling_size_MHz": 0.264, "highest_NQR_line_MHz": 0.057}, "Cs2": {"Vzz_1e21_V_per_m2": 12.7, "asymmetry": 0.0, "isotope": "133Cs", "quadrupole_coupling_size_MHz": 1.05, "highest_NQR_line_MHz": 0.225}, "Rb": {"Vzz_1e21_V_per_m2": -1.81, "asymmetry": 0.0, "isotope": "87Rb", "quadrupole_coupling_size_MHz": 5.84, "highest_NQR_line_MHz": 2.92}, "Pa": {"Vzz_1e21_V_per_m2": -0.091, "asymmetry": 0.0, "Vzz_axis": "along c"}, "F": {"Vzz_1e21_V_per_m2": 5.05, "asymmetry": 0.05}}}, "ground_state": {"method": "r²SCAN", "program": "dft", "energy_above_hull_meV_per_atom": 7, "magnetic_order": "none"}, "run_times": {"this_property": ["r²SCAN single point with electric field gradients (12 atoms, 147 k-points, 800 eV cutoff): 96 s on 4 vCPUs (Intel Xeon)."]}}